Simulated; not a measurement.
{"formula": "TmTi2Ga4", "space_group": "I4/mmm", "property": "plasma frequency and Fermi velocity", "method": {"name": "r²SCAN", "program": "Our DFT code and BoltzTraP2 26.3.1", "known_error": "In our tests on 28 metals, its plasma frequencies missed the measured ones by 13% in the median and were mostly too high, most of all in the magnets Fe and FeSn, at 1.7 and 2.6 times the measured."}, "notes": ["BoltzTraP2 interpolated the bands from 90 irreducible k-points. The sums over the Fermi surface are at 300 K, without spin–orbit coupling. The plasma frequency is Drude's, unscreened. All electrons are taken to have one mean free path λ, which isn't calculated. Correlations that make electrons heavier are left out.", "These are the figures of the magnetic order that is given, and can change much with that order.", "The remaining notes are on the crystal's structure and ground state.", "Tm is calculated as trivalent, with its 4f electrons held in the core, so their moment and levels are left out. Its PAW file is pslibrary's, regenerated with an added f projector that was set by agreement with VASP.", "r²SCAN can give a metal moments that are too large, or that the real one lacks, and can choose the wrong order."], "values": {"plasma_frequency_eV": 2.77, "rms_fermi_velocity_1e5_m_per_s": 3.18, "resistivity_times_mean_free_path_1e-16_ohm_m2": 21.6, "lowest_plasma_frequency_eV": 2.67, "highest_plasma_frequency_eV": 2.98, "resistivity_times_mean_free_path_along_best_axis_1e-16_ohm_m2": 20.0, "resistivity_times_mean_free_path_along_worst_axis_1e-16_ohm_m2": 22.5}, "structure": {"cell": {"a": 6.636, "c": 5.524}, "sites": [["Tm", "2a", 0, 0, 0], ["Ti", "4d", 0, 0.5, 0.25], ["Ga", "8h", 0.3047, 0.3047, 0]], "relaxed_in": "r²SCAN", "starting_structure": "a calculated one from the Materials Project"}, "ground_state": {"method": "r²SCAN", "program": "our DFT code", "energy_above_hull_meV_per_atom": 1, "magnetic_order_without_4f_moments": "antiferromagnetic"}, "notes_on_the_results": {"notes": ["The plasma frequency is 2.67 eV in the ab plane and 2.98 along c, with a root mean square of 2.77. On their own k-mesh, these sums have 0.51 states per eV and atom at the Fermi level.", "The resistivity times λ is 22.5 × 10⁻¹⁶ Ω m² in the ab plane and 20.0 along c, with a harmonic mean of 21.6."]}, "run_times": {"this_property": ["Our DFT code, r²SCAN single point with band energies, 3 runs (14 atoms, 360 k-points, spin-polarised): from 25 s (bands at 90 k-points) to 51 s (bands at 320 k-points) on 16 vCPUs (AMD EPYC), summing to 1.8 min.", "BoltzTraP2, band interpolation and Boltzmann transport, 2 runs (14 atoms, 16 bands): 4 s (90 irreducible k-points) and 5 s (42 irreducible k-points) on 4 vCPUs (AMD EPYC).", "Together these used 29 vCPU-minutes."]}}